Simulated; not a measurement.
{"formula": "AgTcCl6", "space_group": "C2/m", "property": "magnetic ground state among collinear orders", "method": {"name": "r²SCAN+rVV10", "program": "dft", "known_error": "On oxides and halides that come out as metals without a U in our tests, it told rightly whether a magnet has a net moment or is an antiferromagnet in 25 of 44, and gave moments to 32 of 38 that have no magnetic order. Its competing phases and elements may have used any of our builds. Put on one zero, their energies agreed within 0.13 meV per atom in nine of ten, but about one magnetic run in fifty ended in another state."}, "notes": ["The moments are spins alone, and a site's is that within a sphere whose radius is about 0.4 of its atom's shortest bond. That holds only a third to three quarters of a 4d or 5d ion's spin.", "A label such as Cl1 counts that element's sites, in the structure's order.", "Without a U, r²SCAN+rVV10 can turn an insulating oxide or halide with moments into a metal.", "r²SCAN+rVV10 can give a metal moments that are too large, or that the real one lacks, and can choose the wrong order."], "caution": "Some of these results are doubtful; see the notes after them.", "structure": {"cell": {"a": 6.323, "b": 10.384, "c": 6.259, "beta": 111.86}, "sites": [["Ag", "2a", 0, 0, 0], ["Tc", "2d", 0, 0.5, 0.5], ["Cl", "4i", 0.2765, 0, 0.7208], ["Cl", "8j", 0.2361, 0.3381, 0.741]], "relaxed_in": "r²SCAN+rVV10", "starting_structure": "a calculated one from the Alexandria database"}, "values": {"magnetic_order": "antiferromagnetic", "kind_of_order_is_decided_in_this_method": true, "net_moment_μB_per_formula_unit": 0.0, "site_moments_μB": {"Ag": [0.34, -0.34], "Tc": [1.92, -1.92], "Cl1": [0.06, -0.06], "Cl2": [0.13, -0.13]}, "list_of_orders": [{"order": "the ground state's order (spins opposed in all of the Tc–Tc pairs at 6.12 Å and none at 6.26 Å)", "energy_meV_per_magnetic_atom": -19.4}, {"order": "spins opposed in half of the Tc–Tc pairs at 6.12 Å and none at 6.26 Å", "energy_meV_per_magnetic_atom": -2.9}, {"order": "spins opposed in all of the Tc–Tc pairs at 6.12 Å and all at 6.26 Å", "energy_meV_per_magnetic_atom": -1.3}, {"order": "parallel spins", "energy_meV_per_magnetic_atom": 0}]}, "ground_state": {"method": "r²SCAN+rVV10", "program": "dft", "energy_above_hull_meV_per_atom": 26}, "notes_on_the_results": {"notes": ["By their coarse meshes of k-points, the list's energies can be several meV off.", "The crystal lies 26 meV per atom above another structure of this formula, one from our own calculations in space group Pc.", "Spins are opposed in all of the Tc–Tc pairs at 6.08 Å and in none at 6.26 Å. The spins form alternating (010) layers, 5.2 Å apart. The pairs that Cl bridges at over 140° are Ag–Cl–Tc at 5.21 Å (180°), all parallel. With its spins parallel, the net moment is 3.68 μB per formula unit, which counts the spin outside the spheres too.", "This is the lowest state found from 15 collinear starts. The list's distances and energies, per Tc, are from rougher runs with fewer k-points, on the structure relaxed from parallel spins. With the two compared states relaxed and with the full k-points, this state lies 26 meV per Tc below parallel spins. The list leaves out further states, from +4.6 up."]}}